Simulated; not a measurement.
{"formula": "AlSiTe3", "space_group": "P-31m", "property": "Seebeck coefficient against doping and temperature", "of": {"carriers": "electrons"}, "method": {"name": "Boltzmann equation at a constant relaxation time, on HSE06's bands with spin–orbit coupling, as our own script fitted them to its levels and r²SCAN's", "program": "The DFT code and BoltzTraP2 26.3.1", "known_error": "In our only tests with gaps over 1 eV in r²SCAN, on three oxides and TiCoSb, whose gaps reach 2.2 eV, it fell short of all 14 measured coefficients, typically by a third."}, "notes": ["BoltzTraP2 interpolated the bands from 303 k-points that symmetry leaves distinct, and misses further points near the edges by about 3 meV.", "Each mass is that of one parabolic band with as many electrons and the same conductivity or Seebeck coefficient.", "The values without an axis are for grains of all orientations side by side.", "While one sign of carrier conducts, the coefficient depends on how the relaxation time changes with energy, and not on its length. The second set of values has scattering in proportion to the density of states, which in doped crystals missed measurements by more, nearly always falling short, and sometimes had the wrong sign.", "Doping only moves the Fermi level in the static crystal's bands, which is crude at 10²¹ per cm³. Phonon drag and polarons are left out, and whether the crystal can be so doped or so heated isn't calculated.", "The remaining notes are on the crystal's structure and ground state.", "The gap in r²SCAN+rVV10 is typically 20 to 30% too narrow, by our tests.", "With spin–orbit coupling a gap in r²SCAN+rVV10 is usually too narrow, so it needn't be nearer the real one than the gap without."], "values": {"net_doping_per_cm3": [1e+18, 1e+19, 1e+20, 1e+21], "seebeck_coefficient_microvolt_per_K": {"300 K": [-498, -302, -130, -47], "600 K": [-603, -406, -220, -84], "900 K": [-667, -469, -277, -113]}, "seebeck_coefficient_with_scattering_by_density_of_states_microvolt_per_K": {"300 K": [-457, -261, -83, -19], "600 K": [-535, -337, -149, -33], "900 K": [-588, -390, -199, -55]}, "seebeck_coefficient_by_axis_microvolt_per_K": {"a": {"300 K": [-501, -305, -134, -50], "600 K": [-610, -413, -227, -89], "900 K": [-674, -477, -284, -118]}, "c": {"300 K": [-490, -293, -119, -35], "600 K": [-582, -385, -198, -64], "900 K": [-640, -443, -251, -91]}}, "conductivity_over_relaxation_time_1e18_per_ohm_m_s": {"300 K": [0.059, 0.59, 6.0, 54], "600 K": [0.059, 0.59, 5.9, 52], "900 K": [0.056, 0.56, 5.5, 48]}, "conductivity_over_relaxation_time_by_axis_1e18_per_ohm_m_s": {"a": {"300 K": [0.064, 0.64, 6.6, 67], "600 K": [0.066, 0.66, 6.7, 64], "900 K": [0.065, 0.65, 6.5, 59]}, "c": {"300 K": [0.05, 0.5, 4.7, 30], "600 K": [0.044, 0.44, 4.2, 28], "900 K": [0.037, 0.37, 3.5, 25]}}, "undoped_seebeck_coefficient_microvolt_per_K": {"900 K": -260}, "undoped_seebeck_coefficient_with_scattering_by_density_of_states_microvolt_per_K": {"900 K": -156}, "undoped_seebeck_coefficient_by_axis_microvolt_per_K": {"a": {"900 K": -222}, "c": {"900 K": -420}}, "undoped_conductivity_over_relaxation_time_1e18_per_ohm_m_s": {"900 K": 0.0012}, "undoped_conductivity_over_relaxation_time_by_axis_1e18_per_ohm_m_s": {"a": {"900 K": 0.0015}, "c": {"900 K": 0.00072}}, "undoped_carriers_of_each_sign_per_cm3": {"900 K": 1.4e+16}, "fermi_level_above_the_conduction_band_bottom_eV": {"300 K": [-0.09, -0.03, 0.06, 0.27], "600 K": [-0.23, -0.11, 0.03, 0.26], "900 K": [-0.4, -0.22, -0.03, 0.24]}, "conductivity_mass_in_electron_masses": {"300 K": [0.47, 0.47, 0.47, 0.52], "600 K": [0.48, 0.48, 0.48, 0.55], "900 K": [0.51, 0.51, 0.51, 0.59]}, "seebeck_mass_in_electron_masses": {"300 K": [1.0, 1.0, 1.1, 1.6], "600 K": [1.2, 1.2, 1.2, 1.5], "900 K": [1.3, 1.3, 1.3, 1.4]}, "highest_power_factor_over_relaxation_time_1e10_W_per_m_K2_s": {"300 K": 13, "600 K": 40, "900 K": 65}, "doping_at_that_power_factor_per_cm3": {"300 K": 7e+20, "600 K": 6e+20, "900 K": 6e+20}, "seebeck_coefficient_at_that_power_factor_microvolt_per_K": {"300 K": -56, "600 K": -111, "900 K": -145}, "with_a_coefficient_of_at_least_100_microvolt_per_K": {"highest_power_factor_over_relaxation_time_1e10_W_per_m_K2_s": {"300 K": 11}, "doping_at_that_power_factor_per_cm3": {"300 K": 2e+20}, "seebeck_coefficient_at_that_power_factor_microvolt_per_K": {"300 K": -101}}, "gap_of_these_bands_eV": 1.47}, "structure": {"cell": {"a": 6.863, "c": 7.15}, "sites": [["Al", "2c", "1/3", "2/3", 0], ["Si", "2e", 0, 0, 0.1595], ["Te", "6k", 0.3541, 0, 0.2475]], "relaxed_in": "r²SCAN+rVV10", "starting_structure": "a calculated one from the Materials Project"}, "ground_state": {"method": "r²SCAN+rVV10", "program": "dft", "energy_above_hull_meV_per_atom": 0, "magnetic_order": "none"}, "notes_on_the_results": {"notes": ["The bands are r²SCAN's, corrected by a fit to HSE06's own levels at 37 k-points. Near the edges the fit misses a point that is left out of it by about 2 meV, on average.", "The bands have a gap of 1.47 eV, against a gap of 1.23 eV in r²SCAN with spin–orbit coupling.", "Within 0.3 eV of their bottom, the conduction bands have minima at a point near k = (0.63, −0.27, 0.32) (2 valleys), at Γ (one valley, 0.07 eV higher) and at a point near k = (0.67, −0.33, 0.32) (2 valleys, 0.08 eV higher). Here k is in the reciprocal axes of the conventional cell. Valleys with a barrier of under 15 meV between them count as one.", "The undoped values hang on the gap, and the coefficient above all on the assumption that electrons and holes have the same relaxation time. At 900 K they hold only for a perfect crystal, since a real one's defects can outnumber so few carriers. At 300 and 600 K the gap is too wide for the sums to give them.", "The highest power factor is sought among the dopings of 10¹⁷ to 10²¹ per cm³ that give the coefficient the carriers' own sign, and leave the Fermi level within 0.5 eV of the gap. At 300 K its coefficient is under 100 μV/K in size, so the carriers' own conduction of heat would leave a poor thermoelectric."]}, "run_times": {"this_property": ["r²SCAN single point, 2 runs (10 atoms): 8 s (4×4×4 k-mesh) and 11 s (150 k-points) on 4 vCPUs (AMD EPYC).", "r²SCAN single point with band energies, 5 runs (10 atoms, 4×4×4 k-mesh): from 10 s (bands at 21 k-points) to 14 s (bands at 42 k-points) on 4 vCPUs (AMD EPYC), summing to 65 s.", "r²SCAN+SOC single point with band energies, 7 runs (10 atoms, 4×4×4 k-mesh): from 9 s (bands at 24 k-points) to 48 s (bands at 46 k-points) on 16 vCPUs, summing to 2.4 min.", "Gaussian-process model of a hybrid's correction to the bands, 3 runs: 2 s each on 4 vCPUs (AMD EPYC), summing to 6 s.", "HSE06+SOC single point with band energies, 3 runs (10 atoms, 3×3×3 k-mesh, light settings): from 97 s (bands at 9 k-points) to 3.0 min (bands at 12 k-points) on 16 vCPUs, summing to 6.5 min.", "BoltzTraP2, band interpolation and Boltzmann transport (10 atoms, 10 bands, 303 irreducible k-points): 12 s on 4 vCPUs (AMD EPYC).", "BoltzTraP2, band interpolation and search for valleys (10 atoms, 10 bands, 303 irreducible k-points): 10 s on 4 vCPUs (AMD EPYC).", "Together these used 2.5 vCPU-hours."]}}